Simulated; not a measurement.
{"material": "Ta₂B on GaN(000-1)", "family": "contacts to nitride semiconductors", "design": {"semiconductor": "GaN", "face": "(000-1)", "contact": "Ta2B"}, "name": "Ta₂B on GaN(000-1)", "semiconductor": "GaN", "semiconductor_face": "(000-1)", "contact": "Ta2B", "contact_structure": "relaxed from COD 1511330", "contact_space_group": "I4/mcm", "spin": "none, so any magnetic order is left out", "terminating_element": null, "segregated_element": null, "method": "Periodic cells of alternating semiconductor and contact, each with two interfaces and its own orientation of the contact, which takes the strain. The learned potential PET-MAD chose each cell's endings and arrangement. Our DFT code then relaxed all but the semiconductor's middle in r²SCAN (PAW, 480 eV). A barrier joins r²SCAN's Fermi level to the bulk's HSE06 band edges through the electrostatic potential in that middle, with spin–orbit coupling in the valence edge. It is the named face's, and the interface energy is the mean of that face's and the opposite one's. The interface energy is against the bulk semiconductor and the strained contact, whose strain energy is the learned potential's, at the chemical potentials given, which are in the middle of any range that is left free, and against the pure element for any added atoms. That with no reservoir has each cell at the potentials that favour it least, of those that the two crystals allow. A relaxation has settled once its forces are under 0.12 eV/Å and the next step promises under 0.03 eV, or once they are under 0.35 eV/Å and two steps have gained under 0.03 eV.", "check_against_measurements": {"summary": "This method failed its comparison with measurements on such contacts. Against published electron barriers of 13 contacts on GaN and AlN, it was 1.16 eV off (root mean square), though studies of n-type and p-type layers differ by more than that among themselves. Within one study, the difference between two contacts was 1.00 eV off, which is worse than the 0.42 eV of predicting none. AlGaN₂, BN, most compounds and interface energies are unchecked. That comparison came before the search was made to favour stoichiometric faces, and a rerun of most of its cases was still worse than predicting none. The calculated gaps of GaN and AlN are 3.15 and 5.61 eV, against a measured 3.43 (Liu et al., MRS Proceedings) and 6.02 (Physical Review B 82, 075208, 2010). So these values are this method's, and aren't known to be a real contact's.", "properties": {}}, "notes": ["on this polar face the barrier is rough, as the potential's slope in the semiconductor's middle is followed in a straight line to the face", "every interface is clean and at 0 K; the search lets the outer 3 to 4 Å of each crystal mix, which for a reactive metal can take up most or all of the contact, as that may be only 11 Å thick", "the search is short and can miss the lowest arrangement, and the barriers have no image lowering or band bending", "the k-mesh is shifted to leave out the zone's centre, so states at a band's very edge aren't sampled; a negative barrier means that the Fermi level lies in the band, and its size is rough", "VASP supplied the band edges' small steps from the k-mesh to the true extrema, and the spin–orbit shift", "in choosing the cells, any more or less N than a stoichiometric face has was priced at whichever end of the semiconductor's range of chemical potentials favours it least", "the search could add or remove outer atoms, so the element that meets the contact needn't be the one that usually ends this face"], "caution": "Some of these results are doubtful; see the notes after them.", "electron_barrier_eV": 0.53, "hole_barrier_eV": 2.63, "hse06_band_gap_eV": 3.15, "interface_energy_J_per_m2": 1.41, "interface_energy_with_no_reservoir_J_per_m2": 2.23, "values_are": "means over the cells", "cells_without_a_result": 0, "barrier_standard_error_eV": 0.24, "barrier_standard_error_is": "from these cells' scatter", "chemical_potentials_against_the_elements_eV": {"Ga": -0.65, "N": -0.65, "Ta": -0.44, "B": -0.88}, "cells": [{"contact_face": "(110)", "contact_strains_percent": [3.1, 0.1], "area_angstrom2": 61.6, "formula": "B18Ga56N63Ta45", "electron_barrier_eV": 0.04, "hole_barrier_eV": 3.11, "interface_energy_J_per_m2": 1.48, "rough_electron_barrier_at_the_opposite_face_eV": 1.13, "k_mesh": [4, 4, 1], "largest_force_eV_per_angstrom": 0.104, "relaxation_settled": true, "thickest_mixed_layer_angstrom": 1.1, "contact_atoms": 63, "contact_atoms_over_3.6_angstrom_from_the_semiconductors": 38, "structure_from_the_learned_potential": {"lattice_angstrom": [[6.377, 5.523, 0.0], [-7.971, 2.761, 0.0], [-1.528, -1.203, 36.497]], "species": ["Ta", "Ta", "Ta", "Ta", "Ta", "Ta", "Ta", "Ta", "Ta", "N", "N", "N", "Ta", "N", "Ta", "Ta", "N", "N", "N", "Ga", "N", "Ga", "N", "N", "Ga", "Ga", "N", "Ga", "N", "N", "Ga", "N", "Ga", "Ga", "Ga", "Ga", "Ga", "Ga", "Ga", "Ga", "N", "N", "N", "N", "N", "N", "N", "Ga", "Ga", "Ga", "Ga", "Ga", "Ga", "Ga", "N", "N", "N", "N", "N", "N", "N", "Ga", "Ga", "Ga", "Ga", "Ga", "Ga", "Ga", "N", "N", "N", "N", "N", "N", "N", "Ga", "Ga", "Ga", "Ga", "Ga", "Ga", "Ga", "N", "N", "N", "N", "N", "N", "N", "Ga", "Ga", "Ga", "Ga", "Ga", "Ga", "Ga", "N", "N", "N", "N", "N", "N", "N", "Ga", "Ga", "Ga", "Ga", "Ga", "Ga", "Ga", "N", "N", "N", "N", "N", "N", "N", "Ga", "Ga", "Ga", "Ga", "Ga", "Ga", "Ga", "N", "N", "N", "N", "N", "N", "N", "Ta", "Ta", "Ta", "Ta", "Ta", "Ta", "Ta", "Ta", "Ta", "B", "B", "B", "B", "B", "B", "Ta", "Ta", "Ta", "Ta", "Ta", "Ta", "Ta", "Ta", "Ta", "Ta", "Ta", "Ta", "B", "B", "B", "B", "B", "B", "Ta", "Ta", "Ta", "Ta", "Ta", "Ta", "Ta", "Ta", "Ta", "Ta", "Ta", "Ta", "B", "B", "B", "B", "B", "B"], "cartesian_positions_angstrom": [[2.761, 2.59, -13.193], [-2.073, 1.731, -13.127], [-0.383, 6.288, -13.064], [4.895, 4.366, -12.228], [0.225, 3.486, -11.953], [0.486, 0.759, -11.718], [-2.445, 4.518, -11.743], [2.425, 5.428, -11.708], [-4.727, 2.66, -11.631], [-1.758, 0.586, -11.253], [-1.509, 6.445, -11.194], [1.538, 4.14, -10.321], [2.763, 2.55, -10.504], [-0.915, 3.842, -10.116], [0.044, 5.747, -10.166], [-2.209, 2.224, -10.218], [-6.27, 3.557, -10.127], [-3.608, 3.908, -10.1], [2.012, 6.763, -10.029], [-0.047, 3.633, -8.167], [1.528, 2.71, -7.53], [-6.385, 3.609, -8.171], [-1.673, 2.803, -7.512], [0.12, 5.506, -7.587], [-3.293, 3.799, -8.091], [1.775, 6.527, -8.061], [-7.952, 2.743, -7.453], [-1.568, 6.452, -8.105], [-3.151, 5.572, -7.431], [-4.793, 2.799, -7.419], [3.18, 3.683, -8.131], [3.227, 5.477, -7.419], [-1.563, 0.86, -8.087], [-4.787, 2.777, -5.475], [-3.178, 5.531, -5.476], [-1.616, 2.767, -5.507], [0.029, 5.52, -5.523], [0.012, 0.003, -5.485], [1.576, 2.748, -5.533], [3.196, 5.504, -5.47], [-6.381, 3.689, -4.874], [3.176, 3.662, -4.884], [-3.19, 3.687, -4.874], [-1.567, 6.439, -4.894], [-1.591, 0.924, -4.886], [-0.008, 3.684, -4.914], [1.601, 6.446, -4.89], [-6.377, 3.682, -2.917], [3.188, 3.682, -2.917], [-3.188, 3.682, -2.917], [-1.594, 6.443, -2.917], [-1.594, 0.92, -2.917], [0.0, 3.682, -2.917], [1.594, 6.443, -2.917], [-4.783, 2.761, -2.277], [-3.188, 5.522, -2.277], [-1.594, 2.761, -2.277], [0.0, 5.522, -2.277], [0.0, 0.0, -2.277], [1.594, 2.761, -2.277], [3.188, 5.522, -2.277], [-4.783, 2.761, -0.32], [-3.188, 5.522, -0.32], [-1.594, 2.761, -0.32], [0.0, 5.522, -0.32], [0.0, 0.0, -0.32], [1.594, 2.761, -0.32], [3.188, 5.522, -0.32], [-6.377, 3.682, 0.32], [3.188, 3.682, 0.32], [-3.188, 3.682, 0.32], [-1.594, 6.443, 0.32], [-1.594, 0.92, 0.32], [0.0, 3.682, 0.32], [1.594, 6.443, 0.32], [-6.377, 3.682, 2.277], [3.188, 3.682, 2.277], [-3.188, 3.682, 2.277], [-1.594, 6.443, 2.277], [-1.594, 0.92, 2.277], [0.0, 3.682, 2.277], [1.594, 6.443, 2.277], [-4.783, 2.761, 2.917], [-3.188, 5.522, 2.917], [-1.594, 2.761, 2.917], [0.0, 5.522, 2.917], [0.0, 0.0, 2.917], [1.594, 2.761, 2.917], [3.188, 5.522, 2.917], [-4.792, 2.765, 4.859], [-3.188, 5.526, 4.853], [-1.588, 2.757, 4.854], [0.006, 5.517, 4.858], [0.006, 0.012, 4.854], [1.586, 2.763, 4.854], [3.194, 5.534, 4.858], [-6.382, 3.694, 5.545], [3.178, 3.686, 5.493], [-3.185, 3.675, 5.492], [-1.587, 6.454, 5.492], [-1.583, 0.923, 5.54], [-0.004, 3.675, 5.541], [1.594, 6.446, 5.518], [-1.575, 6.468, 7.41], [-3.182, 3.66, 7.41], [3.161, 3.691, 7.411], [1.593, 6.45, 7.45], [-1.564, 0.923, 7.482], [-0.013, 3.661, 7.484], [-6.39, 3.712, 7.49], [-3.188, 5.527, 7.978], [3.204, 5.526, 8.084], [-0.01, 5.512, 8.087], [-4.79, 2.781, 8.092], [-1.623, 2.758, 8.18], [-1.576, 8.265, 8.19], [1.604, 2.795, 8.194], [-3.182, 5.53, 9.841], [3.229, 5.522, 9.988], [-0.031, 5.495, 9.993], [-4.792, 2.809, 10.002], [-1.715, 2.784, 10.136], [-1.553, 8.178, 10.152], [1.669, 2.866, 10.158], [1.593, 6.447, 10.524], [-3.308, 3.787, 10.78], [-1.615, 6.291, 10.793], [3.347, 3.751, 10.79], [-6.398, 3.766, 10.796], [-0.068, 3.629, 10.804], [-1.521, 0.907, 10.806], [-0.058, 1.85, 12.464], [-3.217, 5.506, 12.52], [1.571, 6.443, 12.552], [4.228, 5.536, 12.687], [-0.533, 4.582, 12.692], [-5.413, 3.668, 12.701], [-2.774, 2.789, 13.764], [-1.187, 7.382, 13.783], [2.021, 3.699, 13.799], [-1.042, 1.199, 14.513], [-0.415, 2.965, 14.52], [4.349, 3.876, 14.536], [-4.228, 4.858, 14.539], [0.537, 5.787, 14.582], [-5.213, 2.065, 14.585], [1.318, 1.359, 15.199], [-1.879, 5.046, 15.203], [2.935, 5.969, 15.209], [3.377, 3.228, 16.635], [0.184, 6.915, 16.654], [-1.403, 2.311, 16.633], [5.499, 5.071, 16.447], [-4.064, 3.233, 16.456], [0.712, 4.152, 16.464], [2.788, 6.015, 17.922], [1.188, 1.408, 17.924], [-1.996, 5.093, 17.926], [4.535, 4.373, 18.579], [-5.03, 2.532, 18.574], [-0.258, 3.458, 18.588], [-1.2, 0.695, 18.574], [-4.394, 4.377, 18.582], [0.379, 5.294, 18.586], [-1.083, 7.352, 19.271], [-2.675, 2.751, 19.261], [2.108, 3.669, 19.238], [4.138, 5.561, 20.609], [-5.437, 3.679, 20.608], [-0.642, 4.632, 20.651], [-0.108, 1.858, 20.634], [-3.297, 5.544, 20.66], [1.484, 6.465, 20.629], [-2.638, 2.757, 21.993], [2.078, 3.708, 21.91], [-1.072, 7.329, 22.031], [-1.215, 0.683, 22.654], [-4.405, 4.288, 22.585], [0.412, 5.356, 22.71], [-0.212, 3.476, 22.704], [4.54, 4.387, 22.594], [-5.026, 2.49, 22.688]]}, "structure_relaxed_in_r2scan": {"lattice_angstrom": [[6.377, 5.523, 0.0], [-7.971, 2.761, 0.0], [-1.336, -1.195, 36.58]], "species": ["Ta", "Ta", "Ta", "Ta", "Ta", "Ta", "Ta", "Ta", "Ta", "N", "N", "N", "Ta", "N", "Ta", "Ta", "N", "N", "N", "Ga", "N", "Ga", "N", "N", "Ga", "Ga", "N", "Ga", "N", "N", "Ga", "N", "Ga", "Ga", "Ga", "Ga", "Ga", "Ga", "Ga", "Ga", "N", "N", "N", "N", "N", "N", "N", "Ga", "Ga", "Ga", "Ga", "Ga", "Ga", "Ga", "N", "N", "N", "N", "N", "N", "N", "Ga", "Ga", "Ga", "Ga", "Ga", "Ga", "Ga", "N", "N", "N", "N", "N", "N", "N", "Ga", "Ga", "Ga", "Ga", "Ga", "Ga", "Ga", "N", "N", "N", "N", "N", "N", "N", "Ga", "Ga", "Ga", "Ga", "Ga", "Ga", "Ga", "N", "N", "N", "N", "N", "N", "N", "Ga", "Ga", "Ga", "Ga", "Ga", "Ga", "Ga", "N", "N", "N", "N", "N", "N", "N", "Ga", "Ga", "Ga", "Ga", "Ga", "Ga", "Ga", "N", "N", "N", "N", "N", "N", "N", "Ta", "Ta", "Ta", "Ta", "Ta", "Ta", "Ta", "Ta", "Ta", "B", "B", "B", "B", "B", "B", "Ta", "Ta", "Ta", "Ta", "Ta", "Ta", "Ta", "Ta", "Ta", "Ta", "Ta", "Ta", "B", "B", "B", "B", "B", "B", "Ta", "Ta", "Ta", "Ta", "Ta", "Ta", "Ta", "Ta", "Ta", "Ta", "Ta", "Ta", "B", "B", "B", "B", "B", "B"], "cartesian_positions_angstrom": [[2.646, 2.591, -13.195], [-2.206, 1.733, -13.15], [-0.49, 6.269, -13.095], [4.796, 4.376, -12.282], [0.104, 3.468, -11.969], [0.332, 0.788, -11.717], [-2.591, 4.493, -11.79], [2.287, 5.413, -11.742], [-4.842, 2.651, -11.696], [-1.86, 0.563, -11.291], [-1.683, 6.362, -11.23], [1.391, 4.13, -10.348], [2.603, 2.485, -10.49], [-1.054, 3.871, -10.217], [-0.047, 5.762, -10.212], [-2.307, 2.235, -10.258], [-6.399, 3.5, -10.136], [-3.723, 3.898, -10.122], [1.934, 6.768, -10.055], [-0.021, 3.661, -8.119], [1.556, 2.717, -7.525], [-6.406, 3.604, -8.146], [-1.657, 2.817, -7.495], [0.111, 5.518, -7.534], [-3.29, 3.799, -8.08], [1.756, 6.511, -8.084], [-7.967, 2.745, -7.434], [-1.599, 6.451, -8.163], [-3.153, 5.561, -7.401], [-4.799, 2.79, -7.418], [3.245, 3.707, -8.22], [3.225, 5.492, -7.416], [-1.566, 0.865, -8.148], [-4.792, 2.77, -5.484], [-3.18, 5.534, -5.485], [-1.617, 2.766, -5.523], [0.02, 5.521, -5.538], [-0.0, -0.001, -5.5], [1.588, 2.752, -5.553], [3.198, 5.507, -5.496], [-6.384, 3.688, -4.859], [3.176, 3.67, -4.859], [-3.194, 3.686, -4.853], [-1.572, 6.439, -4.863], [-1.592, 0.927, -4.861], [-0.006, 3.68, -4.89], [1.598, 6.442, -4.866], [-6.377, 3.682, -2.917], [3.188, 3.682, -2.917], [-3.188, 3.682, -2.917], [-1.594, 6.443, -2.917], [-1.594, 0.92, -2.917], [0.0, 3.682, -2.917], [1.594, 6.443, -2.917], [-4.783, 2.761, -2.277], [-3.188, 5.522, -2.277], [-1.594, 2.761, -2.277], [0.0, 5.522, -2.277], [0.0, 0.0, -2.277], [1.594, 2.761, -2.277], [3.188, 5.522, -2.277], [-4.783, 2.761, -0.32], [-3.188, 5.522, -0.32], [-1.594, 2.761, -0.32], [0.0, 5.522, -0.32], [0.0, 0.0, -0.32], [1.594, 2.761, -0.32], [3.188, 5.522, -0.32], [-6.377, 3.682, 0.32], [3.188, 3.682, 0.32], [-3.188, 3.682, 0.32], [-1.594, 6.443, 0.32], [-1.594, 0.92, 0.32], [0.0, 3.682, 0.32], [1.594, 6.443, 0.32], [-6.377, 3.682, 2.277], [3.188, 3.682, 2.277], [-3.188, 3.682, 2.277], [-1.594, 6.443, 2.277], [-1.594, 0.92, 2.277], [0.0, 3.682, 2.277], [1.594, 6.443, 2.277], [-4.783, 2.761, 2.917], [-3.188, 5.522, 2.917], [-1.594, 2.761, 2.917], [0.0, 5.522, 2.917], [0.0, 0.0, 2.917], [1.594, 2.761, 2.917], [3.188, 5.522, 2.917], [-4.791, 2.76, 4.866], [-3.189, 5.521, 4.866], [-1.588, 2.753, 4.865], [0.004, 5.514, 4.865], [0.004, 0.008, 4.866], [1.585, 2.756, 4.865], [3.191, 5.528, 4.865], [-6.377, 3.684, 5.535], [3.177, 3.685, 5.486], [-3.186, 3.669, 5.487], [-1.585, 6.449, 5.486], [-1.59, 0.917, 5.529], [-0.002, 3.677, 5.53], [1.593, 6.442, 5.512], [-1.58, 6.454, 7.424], [-3.185, 3.661, 7.425], [3.167, 3.686, 7.424], [1.594, 6.442, 7.454], [-1.568, 0.924, 7.489], [-0.006, 3.652, 7.492], [-6.395, 3.698, 7.5], [-3.19, 5.522, 7.964], [3.2, 5.525, 8.077], [-0.001, 5.506, 8.078], [-4.79, 2.765, 8.082], [-1.619, 2.76, 8.156], [-1.588, 8.257, 8.159], [1.609, 2.78, 8.164], [-3.187, 5.524, 9.863], [3.205, 5.512, 10.004], [-0.02, 5.504, 10.006], [-4.779, 2.781, 10.016], [-1.704, 2.785, 10.145], [-1.571, 8.172, 10.155], [1.668, 2.837, 10.163], [1.591, 6.435, 10.612], [-3.298, 3.799, 10.73], [-1.632, 6.282, 10.74], [3.343, 3.73, 10.748], [-6.401, 3.725, 10.75], [-0.043, 3.626, 10.778], [-1.542, 0.912, 10.777], [-0.059, 1.852, 12.627], [-3.237, 5.513, 12.649], [1.557, 6.443, 12.684], [4.21, 5.54, 12.656], [-0.582, 4.589, 12.642], [-5.402, 3.686, 12.654], [-2.674, 2.762, 13.88], [-1.07, 7.356, 13.869], [2.135, 3.667, 13.872], [-1.138, 0.785, 14.603], [-0.236, 3.391, 14.616], [4.546, 4.273, 14.636], [-4.334, 4.45, 14.632], [0.434, 5.332, 14.631], [-5.016, 2.497, 14.654], [1.24, 1.398, 15.268], [-1.938, 5.088, 15.286], [2.867, 5.997, 15.3], [3.408, 3.225, 16.586], [0.229, 6.905, 16.564], [-1.377, 2.305, 16.576], [5.551, 5.07, 16.685], [-4.022, 3.244, 16.699], [0.759, 4.145, 16.688], [2.924, 5.983, 17.994], [1.329, 1.376, 17.992], [-1.857, 5.063, 18.003], [4.417, 3.947, 18.67], [-5.16, 2.102, 18.653], [-0.37, 3.039, 18.672], [-1.019, 1.137, 18.668], [-4.209, 4.817, 18.683], [0.561, 5.73, 18.669], [-1.137, 7.383, 19.338], [-2.722, 2.792, 19.333], [2.048, 3.708, 19.317], [4.231, 5.549, 20.61], [-5.342, 3.674, 20.609], [-0.563, 4.627, 20.656], [-0.027, 1.855, 20.76], [-3.219, 5.549, 20.782], [1.562, 6.471, 20.746], [-2.602, 2.766, 22.047], [2.132, 3.71, 21.969], [-1.026, 7.34, 22.101], [-1.177, 0.697, 22.711], [-4.368, 4.307, 22.619], [0.484, 5.372, 22.757], [-0.143, 3.477, 22.768], [4.596, 4.402, 22.646], [-4.988, 2.483, 22.734]]}}, {"contact_face": "(301)", "contact_strains_percent": [1.5, -4.6], "area_angstrom2": 44.0, "formula": "B13Ga41N45Ta28", "electron_barrier_eV": 0.84, "hole_barrier_eV": 2.31, "interface_energy_J_per_m2": 1.33, "rough_electron_barrier_at_the_opposite_face_eV": 0.91, "k_mesh": [6, 4, 1], "largest_force_eV_per_angstrom": 0.081, "relaxation_settled": true, "thickest_mixed_layer_angstrom": 0.9, "contact_atoms": 41, "contact_atoms_over_3.6_angstrom_from_the_semiconductors": 18, "structure_from_the_learned_potential": {"lattice_angstrom": [[4.783, 2.761, 0.0], [-6.377, 5.523, 0.0], [1.793, 0.651, 34.943]], "species": ["Ta", "Ta", "B", "Ta", "Ta", "B", "Ta", "Ta", "B", "N", "N", "Ta", "Ta", "N", "N", "Ga", "N", "Ga", "N", "Ga", "Ga", "Ga", "N", "N", "N", "Ga", "Ga", "Ga", "Ga", "Ga", "N", "N", "N", "N", "N", "Ga", "Ga", "Ga", "Ga", "Ga", "N", "N", "N", "N", "N", "Ga", "Ga", "Ga", "Ga", "Ga", "N", "N", "N", "N", "N", "Ga", "Ga", "Ga", "Ga", "Ga", "N", "N", "N", "N", "N", "Ga", "Ga", "Ga", "Ga", "Ga", "N", "N", "N", "N", "N", "Ga", "Ga", "Ga", "Ga", "Ga", "N", "N", "N", "N", "N", "Ga", "Ga", "Ga", "Ga", "Ga", "N", "N", "N", "N", "N", "Ga", "Ta", "Ta", "Ta", "Ta", "B", "N", "B", "Ta", "Ta", "B", "Ta", "Ta", "B", "Ta", "Ta", "B", "Ta", "Ta", "B", "Ta", "Ta", "B", "Ta", "Ta", "B", "Ta", "Ta", "B", "Ta", "Ta", "B"], "cartesian_positions_angstrom": [[-0.068, 1.613, -13.231], [-2.337, 3.362, -13.051], [3.644, 2.318, -12.603], [-5.16, 4.488, -12.402], [0.297, 4.408, -12.134], [2.844, 3.846, -12.079], [-2.501, 5.602, -11.043], [1.688, 2.108, -11.127], [-3.755, 3.495, -10.862], [-0.389, 5.88, -10.807], [-4.765, 5.859, -10.182], [-1.414, 2.598, -10.486], [4.378, 2.789, -10.397], [0.366, 3.351, -10.098], [-2.841, 3.89, -9.791], [-4.736, 6.404, -8.117], [4.791, 2.759, -7.536], [0.078, 3.687, -8.122], [-1.562, 2.783, -7.463], [-3.207, 3.725, -7.946], [-1.664, 6.42, -8.227], [3.157, 3.708, -8.145], [1.618, 2.729, -7.468], [-0.045, 5.523, -7.521], [-3.192, 5.554, -7.38], [-3.189, 5.537, -5.453], [-1.575, 2.756, -5.49], [-0.017, 5.518, -5.522], [-0.001, -0.004, -5.524], [1.6, 2.753, -5.502], [-4.798, 6.443, -4.874], [-3.191, 3.671, -4.895], [-1.588, 6.451, -4.877], [3.193, 3.673, -4.89], [0.01, 3.684, -4.884], [-4.783, 6.443, -2.917], [-3.188, 3.682, -2.917], [-1.594, 6.443, -2.917], [3.188, 3.682, -2.917], [0.0, 3.682, -2.917], [-3.188, 5.522, -2.277], [-1.594, 2.761, -2.277], [0.0, 5.522, -2.277], [0.0, 0.0, -2.277], [1.594, 2.761, -2.277], [-3.188, 5.522, -0.32], [-1.594, 2.761, -0.32], [0.0, 5.522, -0.32], [0.0, 0.0, -0.32], [1.594, 2.761, -0.32], [-4.783, 6.443, 0.32], [-3.188, 3.682, 0.32], [-1.594, 6.443, 0.32], [3.188, 3.682, 0.32], [0.0, 3.682, 0.32], [-4.783, 6.443, 2.277], [-3.188, 3.682, 2.277], [-1.594, 6.443, 2.277], [3.188, 3.682, 2.277], [0.0, 3.682, 2.277], [-3.188, 5.522, 2.917], [-1.594, 2.761, 2.917], [0.0, 5.522, 2.917], [0.0, 0.0, 2.917], [1.594, 2.761, 2.917], [-3.19, 5.524, 4.864], [-1.596, 2.766, 4.863], [0.003, 5.525, 4.859], [0.004, 0.005, 4.863], [1.594, 2.762, 4.864], [-4.78, 6.446, 5.522], [-3.19, 3.683, 5.521], [-1.592, 6.443, 5.5], [3.188, 3.686, 5.505], [-0.002, 3.686, 5.512], [-1.594, 6.44, 7.434], [3.19, 3.683, 7.442], [-0.001, 3.696, 7.45], [-3.193, 3.691, 7.467], [-4.777, 6.442, 7.473], [-1.606, 8.275, 8.085], [1.588, 2.781, 8.097], [-3.17, 5.525, 8.116], [-1.591, 2.763, 8.106], [-0.005, 5.528, 8.129], [-1.599, 8.213, 10.019], [-1.598, 2.757, 10.022], [1.587, 2.774, 10.024], [-3.118, 5.566, 10.073], [-0.06, 5.57, 10.069], [-4.78, 6.44, 10.516], [-3.19, 3.692, 10.69], [3.196, 3.676, 10.695], [-0.017, 3.678, 10.734], [-1.582, 6.467, 10.831], [-4.967, 6.333, 12.39], [-3.264, 3.369, 12.694], [3.23, 3.857, 12.74], [-0.195, 3.892, 12.764], [-1.229, 6.825, 13.52], [2.926, 1.854, 13.558], [-1.876, 4.644, 13.541], [1.545, 4.342, 14.315], [0.785, 1.94, 14.609], [-3.504, 5.453, 14.637], [0.576, 5.877, 14.95], [-1.842, 3.083, 15.335], [3.395, 2.99, 15.524], [-5.479, 5.289, 15.853], [0.666, 4.062, 16.422], [-1.486, 5.862, 16.477], [-0.343, 2.006, 16.917], [-3.668, 4.199, 17.25], [2.088, 1.434, 17.25], [-1.277, 3.61, 17.657], [-1.647, 8.086, 18.128], [2.541, 4.3, 18.256], [-2.644, 6.02, 18.747], [0.407, 2.676, 19.14], [-0.229, 5.42, 19.047], [2.836, 2.044, 19.452], [-2.364, 3.799, 19.922], [-4.584, 5.517, 20.046], [1.398, 4.49, 20.552], [-1.861, 6.687, 20.999], [-0.988, 1.123, 20.818], [0.524, 6.024, 21.216]]}, "structure_relaxed_in_r2scan": {"lattice_angstrom": [[4.783, 2.761, 0.0], [-6.377, 5.523, 0.0], [1.864, 0.586, 34.989]], "species": ["Ta", "Ta", "B", "Ta", "Ta", "B", "Ta", "Ta", "B", "N", "N", "Ta", "Ta", "N", "N", "Ga", "N", "Ga", "N", "Ga", "Ga", "Ga", "N", "N", "N", "Ga", "Ga", "Ga", "Ga", "Ga", "N", "N", "N", "N", "N", "Ga", "Ga", "Ga", "Ga", "Ga", "N", "N", "N", "N", "N", "Ga", "Ga", "Ga", "Ga", "Ga", "N", "N", "N", "N", "N", "Ga", "Ga", "Ga", "Ga", "Ga", "N", "N", "N", "N", "N", "Ga", "Ga", "Ga", "Ga", "Ga", "N", "N", "N", "N", "N", "Ga", "Ga", "Ga", "Ga", "Ga", "N", "N", "N", "N", "N", "Ga", "Ga", "Ga", "Ga", "Ga", "N", "N", "N", "N", "N", "Ga", "Ta", "Ta", "Ta", "Ta", "B", "N", "B", "Ta", "Ta", "B", "Ta", "Ta", "B", "Ta", "Ta", "B", "Ta", "Ta", "B", "Ta", "Ta", "B", "Ta", "Ta", "B", "Ta", "Ta", "B", "Ta", "Ta", "B"], "cartesian_positions_angstrom": [[-0.131, 1.646, -13.237], [-2.377, 3.414, -13.108], [3.597, 2.325, -12.666], [-5.141, 4.565, -12.39], [0.258, 4.465, -12.177], [2.77, 3.897, -12.11], [-2.482, 5.668, -11.116], [1.647, 2.127, -11.174], [-3.773, 3.547, -10.856], [-0.386, 5.901, -10.82], [-4.834, 5.922, -10.173], [-1.412, 2.669, -10.558], [4.305, 2.857, -10.486], [0.356, 3.374, -10.133], [-2.842, 3.896, -9.802], [-4.76, 6.396, -8.125], [4.792, 2.762, -7.478], [0.071, 3.688, -8.134], [-1.558, 2.782, -7.446], [-3.193, 3.724, -7.956], [-1.68, 6.453, -8.247], [3.174, 3.701, -8.156], [1.613, 2.733, -7.474], [-0.038, 5.529, -7.531], [-3.199, 5.552, -7.394], [-3.19, 5.539, -5.472], [-1.574, 2.756, -5.495], [-0.02, 5.52, -5.539], [0.001, -0.004, -5.52], [1.6, 2.753, -5.516], [-4.792, 6.446, -4.86], [-3.194, 3.673, -4.884], [-1.588, 6.446, -4.865], [3.191, 3.675, -4.873], [0.011, 3.688, -4.875], [-4.783, 6.443, -2.917], [-3.188, 3.682, -2.917], [-1.594, 6.443, -2.917], [3.188, 3.682, -2.917], [0.0, 3.682, -2.917], [-3.188, 5.522, -2.277], [-1.594, 2.761, -2.277], [0.0, 5.522, -2.277], [0.0, 0.0, -2.277], [1.594, 2.761, -2.277], [-3.188, 5.522, -0.32], [-1.594, 2.761, -0.32], [0.0, 5.522, -0.32], [0.0, 0.0, -0.32], [1.594, 2.761, -0.32], [-4.783, 6.443, 0.32], [-3.188, 3.682, 0.32], [-1.594, 6.443, 0.32], [3.188, 3.682, 0.32], [0.0, 3.682, 0.32], [-4.783, 6.443, 2.277], [-3.188, 3.682, 2.277], [-1.594, 6.443, 2.277], [3.188, 3.682, 2.277], [0.0, 3.682, 2.277], [-3.188, 5.522, 2.917], [-1.594, 2.761, 2.917], [0.0, 5.522, 2.917], [0.0, 0.0, 2.917], [1.594, 2.761, 2.917], [-3.192, 5.522, 4.873], [-1.598, 2.762, 4.868], [0.0, 5.522, 4.867], [-0.0, 0.002, 4.872], [1.592, 2.76, 4.87], [-4.784, 6.445, 5.515], [-3.19, 3.679, 5.512], [-1.593, 6.441, 5.499], [3.184, 3.685, 5.506], [-0.004, 3.682, 5.508], [-1.596, 6.437, 7.449], [3.183, 3.684, 7.456], [-0.003, 3.688, 7.457], [-3.191, 3.68, 7.468], [-4.786, 6.443, 7.477], [-1.611, 8.277, 8.076], [1.586, 2.777, 8.104], [-3.182, 5.517, 8.087], [-1.59, 2.763, 8.113], [-0.0, 5.519, 8.111], [-1.609, 8.216, 10.033], [-1.589, 2.762, 10.062], [1.578, 2.781, 10.057], [-3.136, 5.558, 10.052], [-0.062, 5.557, 10.073], [-4.787, 6.438, 10.526], [-3.199, 3.688, 10.684], [3.19, 3.682, 10.711], [-0.014, 3.686, 10.78], [-1.596, 6.446, 10.744], [-4.909, 6.284, 12.402], [-3.239, 3.414, 12.699], [3.259, 3.858, 12.774], [-0.19, 3.959, 12.846], [-1.188, 6.874, 13.661], [2.944, 1.862, 13.574], [-1.871, 4.662, 13.634], [1.595, 4.327, 14.326], [0.777, 1.938, 14.582], [-3.522, 5.464, 14.694], [0.597, 5.864, 14.983], [-1.834, 3.081, 15.367], [3.409, 2.985, 15.562], [-5.48, 5.313, 15.89], [0.663, 4.052, 16.443], [-1.462, 5.888, 16.462], [-0.321, 1.981, 16.918], [-3.663, 4.196, 17.316], [2.07, 1.42, 17.26], [-1.288, 3.65, 17.674], [-1.661, 8.055, 18.167], [2.561, 4.316, 18.256], [-2.629, 5.982, 18.741], [0.409, 2.668, 19.138], [-0.22, 5.396, 19.088], [2.813, 2.07, 19.473], [-2.374, 3.777, 19.96], [-4.547, 5.53, 20.05], [1.429, 4.453, 20.551], [-1.878, 6.678, 20.966], [-0.975, 1.117, 20.84], [0.513, 6.058, 21.286]]}}, {"contact_face": "(101)", "contact_strains_percent": [-1.6, -4.6], "area_angstrom2": 61.6, "formula": "B22Ga56N63Ta42", "electron_barrier_eV": 0.69, "hole_barrier_eV": 2.46, "interface_energy_J_per_m2": 1.41, "rough_electron_barrier_at_the_opposite_face_eV": 0.2, "k_mesh": [6, 2, 1], "largest_force_eV_per_angstrom": 0.106, "relaxation_settled": true, "thickest_mixed_layer_angstrom": 0.5, "contact_atoms": 64, "contact_atoms_over_3.6_angstrom_from_the_semiconductors": 40, "structure_from_the_learned_potential": {"lattice_angstrom": [[4.783, 2.761, 0.0], [-7.971, 8.284, 0.0], [0.512, -4.234, 35.634]], "species": ["B", "Ta", "Ta", "Ta", "B", "B", "Ta", "Ta", "Ta", "Ta", "Ta", "Ta", "B", "B", "Ta", "Ta", "N", "N", "Ta", "B", "N", "N", "N", "N", "N", "N", "Ga", "Ga", "Ga", "Ga", "Ga", "Ga", "N", "N", "N", "N", "N", "Ga", "N", "Ga", "Ga", "Ga", "Ga", "Ga", "Ga", "Ga", "N", "N", "N", "N", "N", "N", "N", "Ga", "Ga", "Ga", "Ga", "Ga", "Ga", "Ga", "N", "N", "N", "N", "N", "N", "N", "Ga", "Ga", "Ga", "Ga", "Ga", "Ga", "Ga", "N", "N", "N", "N", "N", "N", "N", "Ga", "Ga", "Ga", "Ga", "Ga", "Ga", "Ga", "N", "N", "N", "N", "N", "N", "N", "Ga", "Ga", "Ga", "Ga", "Ga", "Ga", "Ga", "N", "N", "N", "N", "N", "N", "N", "Ga", "Ga", "Ga", "Ga", "Ga", "Ga", "Ga", "N", "N", "N", "N", "N", "N", "N", "Ga", "Ga", "Ga", "Ga", "Ga", "Ga", "Ga", "N", "N", "N", "N", "N", "N", "N", "B", "Ta", "Ta", "Ta", "Ta", "Ta", "Ta", "B", "B", "B", "Ta", "Ta", "Ta", "B", "B", "B", "Ta", "Ta", "Ta", "Ta", "Ta", "Ta", "B", "B", "B", "Ta", "Ta", "Ta", "Ta", "Ta", "Ta", "B", "B", "B", "Ta", "Ta", "Ta", "Ta", "Ta", "Ta", "B", "B", "B", "Ta", "Ta", "Ta"], "cartesian_positions_angstrom": [[-3.529, 4.087, -13.607], [-3.968, 6.522, -13.452], [4.546, 2.856, -13.471], [0.289, 4.756, -13.394], [0.715, 2.231, -13.455], [-3.013, 8.682, -13.264], [-1.678, 2.611, -13.013], [-5.377, 9.189, -12.852], [-1.078, 7.243, -12.723], [1.967, 3.347, -11.589], [-2.593, 4.765, -11.552], [-6.507, 7.059, -11.52], [-0.438, 3.587, -11.411], [-4.674, 5.752, -11.258], [0.061, 1.416, -11.021], [-3.364, 7.552, -10.964], [2.173, 1.258, -10.714], [-1.724, 6.42, -10.4], [0.145, 5.608, -10.588], [-4.525, 10.161, -10.258], [0.298, 3.511, -10.088], [-4.994, 6.606, -10.079], [-3.097, 3.79, -9.91], [-3.302, 9.41, -9.967], [3.344, 3.337, -9.921], [-0.031, 5.504, -7.579], [-4.824, 6.436, -8.166], [0.002, 3.622, -8.14], [-3.155, 3.706, -8.033], [-3.162, 9.23, -8.067], [3.184, 3.674, -8.052], [-1.633, 6.449, -8.178], [-1.582, 2.743, -7.469], [-3.206, 5.565, -7.509], [-1.598, 8.257, -7.507], [-4.768, 8.275, -7.476], [1.594, 2.759, -7.446], [-6.363, 9.196, -7.831], [-3.178, 11.053, -7.408], [-4.764, 8.268, -5.479], [-3.191, 5.537, -5.519], [-1.585, 8.27, -5.519], [-1.589, 2.764, -5.494], [-0.015, 5.523, -5.535], [-0.001, -0.007, -5.442], [1.591, 2.776, -5.46], [-6.364, 9.205, -4.887], [-4.787, 6.434, -4.892], [-3.176, 9.191, -4.887], [-3.199, 3.683, -4.921], [-1.596, 6.438, -4.899], [3.188, 3.686, -4.877], [-0.003, 3.692, -4.891], [-6.377, 9.204, -2.917], [-4.783, 6.443, -2.917], [-3.188, 9.204, -2.917], [-3.188, 3.682, -2.917], [-1.594, 6.443, -2.917], [3.188, 3.682, -2.917], [0.0, 3.682, -2.917], [-4.783, 8.284, -2.277], [-3.188, 5.522, -2.277], [-1.594, 8.284, -2.277], [-1.594, 2.761, -2.277], [0.0, 5.522, -2.277], [0.0, 0.0, -2.277], [1.594, 2.761, -2.277], [-4.783, 8.284, -0.32], [-3.188, 5.522, -0.32], [-1.594, 8.284, -0.32], [-1.594, 2.761, -0.32], [0.0, 5.522, -0.32], [0.0, 0.0, -0.32], [1.594, 2.761, -0.32], [-6.377, 9.204, 0.32], [-4.783, 6.443, 0.32], [-3.188, 9.204, 0.32], [-3.188, 3.682, 0.32], [-1.594, 6.443, 0.32], [3.188, 3.682, 0.32], [0.0, 3.682, 0.32], [-6.377, 9.204, 2.277], [-4.783, 6.443, 2.277], [-3.188, 9.204, 2.277], [-3.188, 3.682, 2.277], [-1.594, 6.443, 2.277], [3.188, 3.682, 2.277], [0.0, 3.682, 2.277], [-4.783, 8.284, 2.917], [-3.188, 5.522, 2.917], [-1.594, 8.284, 2.917], [-1.594, 2.761, 2.917], [0.0, 5.522, 2.917], [0.0, 0.0, 2.917], [1.594, 2.761, 2.917], [-4.778, 8.289, 4.862], [-3.191, 5.524, 4.857], [-1.595, 8.292, 4.853], [-1.588, 2.763, 4.862], [-0.0, 5.516, 4.864], [0.001, 0.006, 4.864], [1.592, 2.767, 4.857], [-6.373, 9.214, 5.509], [-4.785, 6.444, 5.512], [-3.185, 9.211, 5.518], [-3.186, 3.68, 5.504], [-1.596, 6.45, 5.497], [3.183, 3.683, 5.518], [0.003, 3.675, 5.542], [-1.601, 6.468, 7.424], [-3.191, 3.672, 7.433], [1.615, 0.946, 7.442], [3.17, 3.682, 7.452], [-4.797, 6.44, 7.451], [-3.178, 9.215, 7.459], [0.01, 3.662, 7.496], [-3.182, 5.516, 8.068], [0.007, 0.04, 8.076], [-0.021, 5.529, 8.072], [-4.777, 8.282, 8.085], [-1.613, 2.75, 8.132], [-1.601, 8.29, 8.143], [1.617, 2.752, 8.195], [-3.139, 5.527, 9.967], [0.067, 0.11, 9.977], [-0.084, 5.558, 9.981], [-4.75, 8.283, 10.01], [-1.612, 2.716, 10.058], [-1.644, 8.328, 10.11], [1.675, 2.713, 10.18], [-0.004, 3.687, 10.608], [-3.239, 9.321, 10.635], [-3.265, 3.655, 10.668], [-4.746, 6.436, 10.67], [-1.635, 6.47, 10.766], [-6.3, 9.121, 10.814], [3.247, 3.685, 10.911], [1.262, 6.338, 12.163], [-3.74, 10.114, 12.519], [-4.348, 5.828, 12.586], [0.004, 3.877, 12.612], [-5.972, 8.467, 12.934], [-1.51, 6.496, 12.977], [2.76, 4.523, 13.024], [-2.391, 4.362, 13.24], [-1.857, 8.991, 13.307], [1.784, 2.55, 13.359], [-3.513, 7.894, 14.493], [0.766, 6.053, 14.517], [0.195, 1.457, 14.553], [-3.027, 5.456, 14.598], [-2.521, 10.049, 14.612], [1.219, 3.621, 14.671], [3.119, 2.258, 15.188], [-1.142, 4.121, 15.199], [-5.383, 5.945, 15.198], [-5.919, 8.413, 16.35], [-1.667, 6.577, 16.357], [2.589, 4.739, 16.365], [-0.305, 0.651, 16.952], [-4.021, 7.088, 16.946], [0.232, 5.257, 16.967], [-3.054, 9.227, 16.966], [-3.581, 4.638, 16.985], [0.664, 2.8, 16.994], [-5.593, 5.998, 18.36], [-1.349, 4.169, 18.374], [2.907, 2.32, 18.342], [-4.635, 8.15, 18.386], [-0.382, 6.322, 18.417], [-0.923, 1.717, 18.398], [-2.744, 6.815, 18.984], [1.517, 4.991, 18.997], [-6.997, 8.674, 18.964], [-3.23, 9.282, 20.13], [-3.748, 4.673, 20.215], [0.449, 2.857, 20.152], [-5.624, 9.8, 20.66], [-1.334, 7.939, 20.739], [-1.852, 3.338, 20.82], [-5.194, 7.344, 20.773], [-0.921, 5.491, 20.836], [3.355, 3.664, 20.775]]}, "structure_relaxed_in_r2scan": {"lattice_angstrom": [[4.783, 2.761, 0.0], [-7.971, 8.284, 0.0], [0.408, -4.386, 35.719]], "species": ["B", "Ta", "Ta", "Ta", "B", "B", "Ta", "Ta", "Ta", "Ta", "Ta", "Ta", "B", "B", "Ta", "Ta", "N", "N", "Ta", "B", "N", "N", "N", "N", "N", "N", "Ga", "Ga", "Ga", "Ga", "Ga", "Ga", "N", "N", "N", "N", "N", "Ga", "N", "Ga", "Ga", "Ga", "Ga", "Ga", "Ga", "Ga", "N", "N", "N", "N", "N", "N", "N", "Ga", "Ga", "Ga", "Ga", "Ga", "Ga", "Ga", "N", "N", "N", "N", "N", "N", "N", "Ga", "Ga", "Ga", "Ga", "Ga", "Ga", "Ga", "N", "N", "N", "N", "N", "N", "N", "Ga", "Ga", "Ga", "Ga", "Ga", "Ga", "Ga", "N", "N", "N", "N", "N", "N", "N", "Ga", "Ga", "Ga", "Ga", "Ga", "Ga", "Ga", "N", "N", "N", "N", "N", "N", "N", "Ga", "Ga", "Ga", "Ga", "Ga", "Ga", "Ga", "N", "N", "N", "N", "N", "N", "N", "Ga", "Ga", "Ga", "Ga", "Ga", "Ga", "Ga", "N", "N", "N", "N", "N", "N", "N", "B", "Ta", "Ta", "Ta", "Ta", "Ta", "Ta", "B", "B", "B", "Ta", "Ta", "Ta", "B", "B", "B", "Ta", "Ta", "Ta", "Ta", "Ta", "Ta", "B", "B", "B", "Ta", "Ta", "Ta", "Ta", "Ta", "Ta", "B", "B", "B", "Ta", "Ta", "Ta", "Ta", "Ta", "Ta", "B", "B", "B", "Ta", "Ta", "Ta"], "cartesian_positions_angstrom": [[-3.424, 4.254, -13.701], [-3.827, 6.691, -13.526], [4.667, 3.021, -13.587], [0.416, 4.929, -13.477], [0.854, 2.397, -13.506], [-2.905, 8.885, -13.294], [-1.509, 2.755, -13.095], [-5.231, 9.33, -12.91], [-0.985, 7.426, -12.978], [2.002, 3.577, -11.62], [-2.598, 4.74, -11.611], [-6.389, 7.256, -11.539], [-0.397, 3.85, -11.36], [-4.678, 5.798, -11.275], [0.137, 1.581, -11.063], [-3.071, 7.523, -10.932], [2.282, 1.374, -10.885], [-1.918, 6.297, -9.892], [-0.163, 6.003, -10.724], [-4.404, 10.227, -10.374], [0.367, 3.51, -10.102], [-4.895, 6.729, -10.111], [-3.223, 3.709, -9.972], [-3.241, 9.401, -10.04], [3.454, 3.396, -9.999], [-0.008, 5.498, -7.483], [-4.812, 6.442, -8.188], [0.034, 3.67, -8.189], [-3.176, 3.699, -8.099], [-3.17, 9.232, -8.11], [3.212, 3.686, -8.111], [-1.665, 6.409, -7.993], [-1.565, 2.762, -7.503], [-3.267, 5.518, -7.411], [-1.605, 8.285, -7.477], [-4.778, 8.29, -7.491], [1.618, 2.764, -7.476], [-6.381, 9.202, -7.994], [-3.176, 11.05, -7.419], [-4.78, 8.277, -5.515], [-3.219, 5.515, -5.484], [-1.596, 8.284, -5.517], [-1.585, 2.763, -5.534], [-0.002, 5.508, -5.521], [-0.0, -0.003, -5.476], [1.596, 2.766, -5.505], [-6.37, 9.206, -4.874], [-4.8, 6.45, -4.861], [-3.192, 9.197, -4.872], [-3.188, 3.666, -4.876], [-1.599, 6.438, -4.88], [3.188, 3.686, -4.874], [0.002, 3.674, -4.874], [-6.377, 9.204, -2.917], [-4.783, 6.443, -2.917], [-3.188, 9.204, -2.917], [-3.188, 3.682, -2.917], [-1.594, 6.443, -2.917], [3.188, 3.682, -2.917], [0.0, 3.682, -2.917], [-4.783, 8.284, -2.277], [-3.188, 5.522, -2.277], [-1.594, 8.284, -2.277], [-1.594, 2.761, -2.277], [0.0, 5.522, -2.277], [0.0, 0.0, -2.277], [1.594, 2.761, -2.277], [-4.783, 8.284, -0.32], [-3.188, 5.522, -0.32], [-1.594, 8.284, -0.32], [-1.594, 2.761, -0.32], [0.0, 5.522, -0.32], [0.0, 0.0, -0.32], [1.594, 2.761, -0.32], [-6.377, 9.204, 0.32], [-4.783, 6.443, 0.32], [-3.188, 9.204, 0.32], [-3.188, 3.682, 0.32], [-1.594, 6.443, 0.32], [3.188, 3.682, 0.32], [0.0, 3.682, 0.32], [-6.377, 9.204, 2.277], [-4.783, 6.443, 2.277], [-3.188, 9.204, 2.277], [-3.188, 3.682, 2.277], [-1.594, 6.443, 2.277], [3.188, 3.682, 2.277], [0.0, 3.682, 2.277], [-4.783, 8.284, 2.917], [-3.188, 5.522, 2.917], [-1.594, 8.284, 2.917], [-1.594, 2.761, 2.917], [0.0, 5.522, 2.917], [0.0, 0.0, 2.917], [1.594, 2.761, 2.917], [-4.779, 8.286, 4.876], [-3.194, 5.522, 4.868], [-1.597, 8.291, 4.866], [-1.589, 2.758, 4.873], [-0.002, 5.513, 4.875], [0.001, 0.004, 4.877], [1.592, 2.763, 4.87], [-6.373, 9.21, 5.506], [-4.785, 6.442, 5.505], [-3.186, 9.211, 5.512], [-3.188, 3.677, 5.494], [-1.598, 6.448, 5.486], [3.183, 3.681, 5.512], [0.002, 3.673, 5.528], [-1.603, 6.464, 7.429], [-3.19, 3.667, 7.439], [1.614, 0.941, 7.461], [3.172, 3.68, 7.468], [-4.796, 6.438, 7.464], [-3.182, 9.216, 7.475], [0.008, 3.656, 7.501], [-3.18, 5.509, 8.052], [0.008, 0.035, 8.075], [-0.022, 5.524, 8.049], [-4.774, 8.278, 8.077], [-1.613, 2.753, 8.117], [-1.602, 8.285, 8.117], [1.612, 2.754, 8.171], [-3.141, 5.506, 9.976], [0.063, 0.125, 10.007], [-0.088, 5.556, 9.979], [-4.75, 8.277, 10.035], [-1.623, 2.723, 10.08], [-1.632, 8.318, 10.117], [1.676, 2.722, 10.2], [-0.013, 3.694, 10.599], [-3.225, 9.319, 10.62], [-3.281, 3.646, 10.655], [-4.731, 6.413, 10.626], [-1.637, 6.463, 10.742], [-6.296, 9.135, 10.791], [3.241, 3.705, 10.866], [1.248, 6.338, 12.169], [-3.735, 10.046, 12.526], [-4.366, 5.879, 12.602], [-0.011, 3.891, 12.615], [-5.966, 8.443, 12.999], [-1.526, 6.509, 12.976], [2.764, 4.554, 13.092], [-2.369, 4.34, 13.224], [-1.838, 8.96, 13.302], [1.773, 2.542, 13.332], [-3.508, 7.914, 14.521], [0.747, 6.1, 14.513], [0.207, 1.485, 14.562], [-3.016, 5.469, 14.63], [-2.496, 10.049, 14.648], [1.221, 3.642, 14.684], [3.119, 2.28, 15.174], [-1.154, 4.131, 15.209], [-5.386, 5.947, 15.223], [-5.886, 8.412, 16.37], [-1.649, 6.574, 16.386], [2.608, 4.745, 16.382], [-0.275, 0.634, 16.914], [-3.993, 7.073, 16.936], [0.26, 5.242, 16.912], [-3.047, 9.212, 17.002], [-3.58, 4.622, 17.022], [0.67, 2.784, 17.008], [-5.559, 6.012, 18.358], [-1.325, 4.194, 18.351], [2.933, 2.345, 18.324], [-4.625, 8.179, 18.431], [-0.383, 6.346, 18.455], [-0.918, 1.73, 18.413], [-2.734, 6.831, 18.996], [1.506, 4.991, 18.978], [-6.994, 8.681, 18.953], [-3.184, 9.296, 20.144], [-3.725, 4.667, 20.207], [0.486, 2.857, 20.135], [-5.584, 9.779, 20.643], [-1.301, 7.935, 20.756], [-1.849, 3.312, 20.696], [-5.167, 7.33, 20.789], [-0.904, 5.467, 20.838], [3.368, 3.65, 20.764]]}}], "notes_on_the_results": {"notes": ["in cells 1, 2 and 3 the two interfaces together hold much more N than the semiconductor's formula gives, as the search could add and remove atoms; a real contact with less N to draw on could have another barrier", "at electron barriers under 0.29 eV the Fermi level is inside r²SCAN's own conduction band, whose electrons may hold the barrier up", "the search could add or remove atoms at the chemical potentials given, as if from a reservoir, and the interface energy includes what that gained; had the two crystals been their only source, with pure elements left over, the same cells would give 2.23 J/m², or less if those elements reacted in turn"]}, "run_times": ["structure search with the learned potential PET-MAD, 4 runs (127 to 183 atoms): 669 to 1,015 s each on 16 vCPUs (AMD EPYC, Intel Xeon).", "r²SCAN relaxation in our DFT code, 3 runs (127 to 183 atoms): 246 to 859 s each on 16 vCPUs (AMD EPYC, Intel Xeon).", "r²SCAN single point in our DFT code (182 atoms): 1,148 s on 16 vCPUs (AMD EPYC).", "r²SCAN single point in our DFT code, 2 runs (127 to 183 atoms): 119 to 153 s each on 16 vCPUs (AMD EPYC)."]}